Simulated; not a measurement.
{"formula": "Mg2ZrIn5", "space_group": "I4/mmm", "property": "relaxed structure and formation energy", "method": {"name": "r²SCAN", "program": "dft", "known_error": "On alloys and other crystals with few anions or none in our tests, it missed measured formation enthalpies by 0.05 eV per atom and volumes by 1.5% on average. Its competing phases and elements may have used any of our builds. Put on one zero, their energies agreed within 0.13 meV per atom in nine of ten, but about one magnetic run in fifty ended in another state."}, "notes": ["A learned potential took the relaxation's first steps, and DFT finished it. No distortion of lower symmetry was looked for, except any that an order of spins or orbitals brings, so the crystal may be unstable against one.", "The hull is built from a list of measured and predicted phases of these elements, in the same method. Most of those were relaxed by a learned potential and then loosely by DFT, which in a few left the potential's cell as it was.", "In our tests the cohesive energies of 22 transition metals missed by 0.4 eV per atom on average, and a compound carries its elements' errors in proportion.", "The states at the Fermi level are averaged over about 0.1 eV.", "A label such as In1 counts that element's sites, in the structure's order.", "The formation energy is relative to hcp Mg, ω-Zr (lower in r²SCAN than its usual form) and tetragonal In.", "Our list of phases has no other structure of this formula, so none was compared."], "caution": "Some of these results are doubtful; see the notes after them.", "values": {"formation_energy_eV_per_atom": -0.144, "energy_above_hull_meV_per_atom": 95, "cohesive_energy_eV_per_atom": 2.78, "band_gap_eV": 0.0, "states_at_fermi_level_per_eV_per_atom": 0.45, "unenhanced_sommerfeld_coefficient_mJ_per_K2_per_mol_of_atoms": 1.07, "density_g_per_cm3": 6.42, "volume_Å3_per_atom": 23.07, "magnetic_order": "none", "dimensions_of_bonding": 3, "is_polar": false, "nearest_neighbours_Å": {"In–In": 3.13, "Mg–In": 3.13, "Zr–In": 3.13}, "neighbours": {"Mg": "8 In at 3.13 Å and 2 Mg at 3.17 Å", "Zr": "10 In (8 at 3.13 and 2 at 3.17 Å)", "In1": "8 In at 3.13 Å and 2 Zr at 3.17 Å", "In2": "2 Zr at 3.13 Å, 4 Mg at 3.13 Å and 4 In (2 at 3.13 and 2 at 3.17 Å)"}, "shortest_distances_of_other_pairs_Å": {"Mg–Zr": 3.82}, "lowest_mixture_of_other_formulas": [{"formula": "Mg2ZrIn4", "space_group": "I4/mmm", "share_of_atoms": 0.656, "formation_energy_eV_per_atom": -0.265, "structure_is_from": "Alexandria"}, {"formula": "ZrIn6", "space_group": "P6_3/mmc", "share_of_atoms": 0.219, "formation_energy_eV_per_atom": -0.219, "structure_is_from": "our own calculations"}, {"formula": "MgIn", "space_group": "P4/mmm", "share_of_atoms": 0.125, "formation_energy_eV_per_atom": -0.136, "structure_is_from": "the Materials Project"}], "energy_above_that_mixture_meV_per_atom": 95}, "structure": {"cell": {"a": 7.634, "c": 6.334}, "sites": [["Mg", "4c", 0, 0.5, 0], ["Zr", "2a", 0, 0, 0], ["In", "2b", 0, 0, 0.5], ["In", "8f", 0.25, 0.25, 0.25]], "relaxed_in": "r²SCAN", "before_relaxation": {"source": "a calculated one from the Alexandria database", "space_group": "I4/mmm", "cell": {"a": 7.705, "c": 6.37}, "sites": [["Mg", "4c", 0, 0.5, 0], ["Zr", "2a", 0, 0, 0], ["In", "2b", 0, 0, 0.5], ["In", "8f", 0.25, 0.25, 0.25]]}}, "notes_on_the_results": {"notes": ["In a separate calculation of its elastic constants at 0 K, a strain lowered the structure's energy, so it came out mechanically unstable. These values are for it undistorted.", "No lower state came from starting with parallel or opposed spins."]}, "run_times": {"relaxation_and_ground_state": ["The learned potential PET-MAD, first guess at the structure, which DFT may not use (8 atoms): 10 s on 4 vCPUs (AMD EPYC).", "r²SCAN single point, 7 runs: from 6 s (8 atoms, 192 k-points, light settings) to 16 s (16 atoms, 96 k-points, spin-polarised, light settings) on 4 vCPUs (AMD EPYC), summing to 70 s.", "r²SCAN single point, 2 runs (16 atoms, spin-polarised, light settings): 10 s (96 k-points) and 11 s (108 k-points) on 16 vCPUs (AMD EPYC).", "r²SCAN relaxation (8 atoms, 6×6×6 k-mesh, 4 steps): 12 s on 4 vCPUs (AMD EPYC).", "r²SCAN relaxation (8 atoms, 8×8×8 k-mesh, 4 steps): 10 s on 16 vCPUs (AMD EPYC).", "r²SCAN single point with band energies (8 atoms, 256 k-points, bands at 146 k-points): 9 s on 16 vCPUs (AMD EPYC).", "Together these used 17 vCPU-minutes."]}}